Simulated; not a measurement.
{"title": "Selective deposition: MoCl₅ [molybdenum pentachloride] on a layer of the inhibitor BuCHCH₂ [1-hexene] on bare Mo(110)", "layer": {"each_molecule_binds_by": "BuCHCH₂ → BuCHCH₂*", "molecules_in_the_full_cell": 5, "molecules_per_nm2": 3.3, "note": "The layer is taken as given here, whether or not it would form and last at a process's temperature."}, "notation": "A star marks what is bound to the surface, and an inhibitor's group is written as its formula in square brackets.", "series": [{"series": "Selective deposition: MoCl₅ [molybdenum pentachloride] on a layer of BuCHCH₂ [1-hexene] on each surface", "what_changes": "the surface"}, {"series": "Selective deposition: each precursor on a layer of BuCHCH₂ [1-hexene] on bare Mo(110)", "what_changes": "the precursor"}, {"series": "Selective deposition: MoCl₅ [molybdenum pentachloride] on a layer of each inhibitor on bare Mo(110)", "what_changes": "the inhibitor"}], "method": {"slab": "The slab was cut from the bulk crystal, with 4 atomic layers. The lowest 2 are held at the bulk's places. Its pattern was then repeated in a wider cell. Learned potentials proposed the layer's packing. For this record DFT relaxed all but the 44 held atoms of the slab's 178 (Mo₈₈C₃₀H₆₀), in a periodic cell of 12.96 by 13.34 Å at 117° (1.54 nm²) that is 27.5 Å high. Those atoms and that height are the full layer's.", "dft": "Plane-wave PAW DFT, with a cutoff of 510 eV (around which the plane waves fade out), a 2×2 mesh of k-points shifted from Γ by 0.5 and 0.5 of a step, Gaussian smearing of 0.2 eV and a dipole correction. Each gas is one molecule in a box, at the same cutoff. Structures were converged on r²SCAN+rVV10's own forces, to 0.05 eV/Å, or at worst 0.1, unless a doubt says otherwise, by our optimiser, in which a learned potential only chooses the next point. Each energy is then a single point with a search for lower electronic states, magnetic ones included. The values in optB88-vdW and rev-vdW-DF2 are such single points on r²SCAN+rVV10's structures, and not those methods' own minima or saddles.", "search": "The structures were proposed by the potential PET-MAD (PET-MAD-S 1.6, learned from r²SCAN without spin), with D3(BJ) added. For binding, the whole precursor was dropped on the layer from up to 32 starts, and the lowest were briefly annealed with the layer. A reaction's own start counts as bound too, unless the potential's way in to it has a hump that would hinder it. A lower start behind such a hump is noted, or listed as a reaction if it binds by over 1.8 eV. Each search's energies count from the lowest, in DFT, of a few forms of the layer alone, among them any lower one that it had itself made. These reactions were searched, unless a note says otherwise: the sort that is fastest on the clean face and up to two others, at the roomiest places that the layer leaves, and the likeliest of a few sorts of attack on the inhibitor. For each, the precursor was lowered into the layer from up to 32 starts, held with its bonds half made, and annealed. The lowest structures were climbed to saddles, or scanned along those bonds. Where the top was low, the precursor was also drawn back out by stages, to look for a higher point on its way in. DFT then converged the best path's top and its products, but didn't follow the path between them. A saddle has a negative curvature in DFT along the reacting bonds, and may have soft unstable motions besides. Where none was reached, the top is a structure that springs held, without the springs' energy, which can lie above or below the true saddle. Where the way in has a top too, the values are for the one whose free energy at 500 K is estimated to be higher, and each rate takes whichever is higher by its own method and temperature. A second learned potential also annealed some of the best structures, and its structure is used where DFT found that clearly lower. A lower pose or path, or another reaction altogether, may exist.", "states": "All of these are r²SCAN+rVV10's, unless a key names another method. An atom's number is its place in the cell, and a bonded neighbour is any atom within about 1.3 times the sum of the covalent radii, which at a saddle can be a mere contact. Energies count from the surface before the step, with any arriving gas far away. The dipole is the whole cell's, and is positive where its positive end is on top. The room above a site is the mean distance to the inhibitors' nearest heavy atom from points 1.5, 3 and 4.5 Å above it, each counted up to 6 Å.", "rates": "Rates are by transition-state theory, from each named method's energies on r²SCAN+rVV10's structures, with a value for each temperature. The spread is the range of the methods' logarithms. rev-vdW-DF2 and optB88-vdW are close kin, so their agreement shows little. Gases are ideal, with their translation, rigid rotation, symmetry number and spin. Estimated vibrations come from a rule of ours, which turns a gas's rigid motions into soft vibrations and is fitted to calculated ones, so their prefactors are only typical ones. On 919 calculated states, most of them outside that fit, it misses the free energy's thermal part by 12% on average (about 13-fold in a rate at 280 °C), and by far more with bulky ligands, so it's shifted to match a like calculated state where there is one. Every site is taken to cover 0.2 nm², to match the calculated one, to ignore its neighbours and to trap each molecule that strikes it while it's empty. Desorption follows from that by detailed balance. “At once” marks a constant over kT/h, about 10¹³ s⁻¹, where this theory fails and no spread is given. Tunnelling, other conformers and a weakly bound molecule's free gliding are left out, so the spread isn't the whole error. These are single steps on an ideal face, and not rates of growth."}, "known_errors": ["This method's transition states missed our check against measurements: r²SCAN+rVV10 put 18 of 19, mostly of small molecules on silicon and metals, lower against the gas than experiments do, and was off by 0.38 eV on average (76% of their mean size, or 3.7 decades in a rate at 250 °C), and rev-vdW-DF2 by 0.30 eV (59%). A second check judged r²SCAN+rVV10's mean errors by pass marks that we fixed beforehand. Its measurements are mostly of small molecules, and its desorptions mostly of weakly bound ones, near 200 K. The 55 free-energy barriers to desorption from metals were 22% off, mostly too high, which passes, but is no better than guessing one value for all (rev-vdW-DF2 was 30% off, mostly too low, and misses). Without Au and Ag r²SCAN+rVV10's error is 32%, which would miss. The 31 on bare oxides and graphite were 18% off, which passes (rev-vdW-DF2 was 29% off, and misses). The 20 prefactors of desorption were 1.5 decades off, mostly too high, which only just passes, but is no better than guessing one value for all. The 16 free-energy barriers to a first reaction on metals were 26% off, mostly too low, which misses (rev-vdW-DF2 was 26% off, mostly too low, and misses). The 14 free-energy barriers to a layer's decomposition on metals were 51% off, mostly too high, which misses, and is no better than guessing one value for all (rev-vdW-DF2 was 50% off, and misses). The worst was four times too high, in a perfect layer that left its fragments no free site, and 3 more layers gave no value. The 10 chances that a precursor reacts at a collision were 4.2 decades off, too high in 8, which misses, and is no better than guessing one value for all (rev-vdW-DF2 was 4.0 decades off, too high in 8, and misses). About half of those references are our estimates from the dose that saturates a face, whereas the calculation is for its best site. The 12 chances that H₂ or CH₄ reacts at a collision with a metal were 1.6 decades off, too high in 12, which passes (rev-vdW-DF2 was 1.0 decades off, too high in 10, and passes). The 43 full layers' densities were 27% off, which misses. On metals the outcome was right for 42 of 43 molecules that react on heating, and 18 of 27 that leave whole, which misses. Another 5 of its slowest cases hadn't ended. No rate was checked for a precursor of Mo, Ru or Hf, on a native oxide, or for any precursor on a layer.", "The layer is one packing in a small periodic cell, on an ideal slab, and a missing molecule repeats in every cell. A real layer has a range of gaps, and boundaries and dirt, and can spread aside to make room. A co-reactant can also change it, as by hydrolysing a silane's remaining ligands. So these numbers don't say whether a real film grows. No barrier in a layer has been checked against a measurement.", "Forty cases on layers were searched again, from another seed and with twice the effort. In r²SCAN+rVV10, 76 bound states moved by 0.06 eV on average (5% of the binding), and three were lower by 0.2 to 0.9 eV. 126 reactions' tops moved by 0.15 eV (13% of their mean distance from the gas's level): 12 were lower by 0.2 to 1.3 eV, and 14 higher by 0.2 to 1.0. So the fastest rate at 250 °C moved over a hundredfold on 17 of 75 faces. Both searches share their potentials and their rules for sites, and can miss the same path.", "Outside the rates, energies are electronic ones, extrapolated to no smearing, with no zero-point, thermal or entropy terms and no spin–orbit coupling. They hold for this slab and coverage, and the slab's size wasn't varied for this case.", "These are calculated steps on ideal slabs, and no forecast of whether or where a film grows, even where the methods agree. A rule that we built on such steps called 22 of 50 published cases of selective deposition rightly (44%), where always saying “no selectivity” gets 25."], "on_the_full_layer": {"the_layer_alone": {"room_above_the_roomiest_site_Å": 2.5, "work_function_eV": 3.2, "dipole_e_Å": 1.41}, "not_searched": ["No further reaction was searched, since in the learned potential the precursor reacts freely with the face itself."], "notes_on_the_results": {"doubts": ["No reaction with lasting products was found, which doesn't show that there is none."]}}, "on_the_layer_with_one_molecule_missing": {"the_layer_alone": {"room_above_the_roomiest_site_Å": 3.8, "work_function_eV": 3.3, "dipole_e_Å": 1.33}, "binding": {"doubts": ["Some of these results are doubtful; see the notes after them."], "value": {"quantity": "adsorption energy of the whole precursor, which is negative where it binds", "eV": {"r²SCAN+rVV10": -6.43, "optB88-vdW": -6.0, "rev-vdW-DF2": -5.98}, "agreement": "The slab's 3 methods with dispersion agree on the sign, and span 0.45 eV, or 7% of r²SCAN+rVV10's value."}, "held_by": "bonding of its Mo to the face's Mo and bonding of its Cl to the face's Mo", "shortest_distances_Å": {"its Mo to the face's Mo": 2.53}, "height_of_its_Mo_above_the_undisturbed_layer's_highest_heavy_atom_Å": -3.2, "bader_charge_of_the_bound_molecule_e": -2.17, "notes_on_the_results": {"doubts": ["The search moved inhibitors by up to 2.0 Å across the face, and the energies include that. No barrier to those moves was calculated, so the layer may block more than this shows."]}}, "reactions": [{"sort": "scission of its Mo–Cl bond", "equation": "MoCl₅ → MoCl₄* + Cl*", "outcome": "Its products didn't keep their bonds as DFT relaxed them."}], "not_searched": ["No further reaction was searched, since in the learned potential the precursor reacts freely with the face itself."], "note_on_the_rates": "The bound precursor hardly leaves at these temperatures, so its metal is taken up however slowly it then reacts.", "rates": {"celsius": [250, 400, 550], "gas_pressure_Pa": 10, "log10_collisions_with_a_site_per_second": [4.1, 4.1, 4.0], "the_whole_molecule": {"vibrations": "estimated", "entropy_of_adsorption_J_per_mol_K_at_400_C_and_1_bar": -195, "desorption": {"log10_prefactor_per_second_at_400_C": 18.1, "arrhenius_activation_energy_eV_at_400_C": {"r²SCAN+rVV10": 6.29, "rev-vdW-DF2": 5.84, "optB88-vdW": 5.86}, "log10_rate_constant_per_second": {"r²SCAN+rVV10": [-42.6, -29.1, -20.5], "rev-vdW-DF2": [-38.2, -25.6, -17.7], "optB88-vdW": [-38.5, -25.8, -17.9], "spread": [4.4, 3.5, 2.8]}}, "log10_share_of_sites_taken_if_it_did_not_react": {"r²SCAN+rVV10": [0.0, 0.0, 0.0], "rev-vdW-DF2": [0.0, 0.0, 0.0], "optB88-vdW": [0.0, 0.0, 0.0], "spread": [0.0, 0.0, 0.0]}}}, "notes_on_the_results": {"doubts": ["No reaction with lasting products was found, which doesn't show that there is none."]}}, "run_times": ["annealing of the layer with the learned potential PET-MAD and D3(BJ), 2 runs (160 to 178 atoms): 603 to 1,049 s each on 16 vCPUs (AMD EPYC).", "search for the precursor's poses on the layer with the learned potential PET-MAD and D3(BJ), 2 runs (166 to 184 atoms): 799 to 1,078 s each on 16 vCPUs (AMD EPYC).", "search for the precursor's reaction in the layer with the learned potential PET-MAD and D3(BJ), 2 runs (166 to 184 atoms): 2,039 to 5,674 s each on 16 vCPUs (AMD EPYC, Intel Xeon).", "r²SCAN+rVV10 relaxation of a molecule in the DFT code, with the learned potential PET-MAD choosing the steps (6 atoms): 102 s on 8 vCPUs (AMD EPYC).", "r²SCAN+rVV10 single point of a molecule in the DFT code, with a search for lower electronic states (6 atoms): 49 s on 8 vCPUs (AMD EPYC).", "r²SCAN+rVV10 relaxation, with the learned potential PET-MAD choosing the steps, 7 runs (166 to 184 atoms): 442 to 2,147 s each on 32 vCPUs (AMD EPYC, Intel Xeon).", "anneals by molecular dynamics, and relaxations with a learned potential, and not DFT, 2 runs (166 to 184 atoms): 146 to 190 s each on one shared H100.", "r²SCAN+rVV10 relaxation, with the learned potential PET-MAD choosing the steps, 5 runs (160 to 178 atoms): 87 to 649 s each on 16 vCPUs (AMD EPYC, Intel Xeon).", "r²SCAN+rVV10 single point, with a search for lower electronic states, 2 runs (160 to 178 atoms): 1,995 to 3,299 s each on 16 vCPUs (Intel Xeon).", "r²SCAN+rVV10 single point, with a search for lower electronic states, 3 runs (166 to 184 atoms): 385 to 599 s each on 32 vCPUs (AMD EPYC, Intel Xeon).", "rev-vdW-DF2 single point, with a search for lower electronic states, 3 runs (160 to 178 atoms): 669 to 1,686 s each on 16 vCPUs (AMD EPYC, Intel Xeon).", "optB88-vdW single point, with a search for lower electronic states, 3 runs (160 to 178 atoms): 654 to 1,209 s each on 16 vCPUs (Intel Xeon).", "rev-vdW-DF2 single point of a molecule in the DFT code, with a search for lower electronic states (6 atoms): 35 s on 8 vCPUs (AMD EPYC).", "optB88-vdW single point of a molecule in the DFT code, with a search for lower electronic states (6 atoms): 52 s on 8 vCPUs (AMD EPYC).", "rev-vdW-DF2 single point, with a search for lower electronic states, 2 runs (184 atoms): 228 to 323 s each on 32 vCPUs (Intel Xeon).", "optB88-vdW single point, with a search for lower electronic states, 2 runs (184 atoms): 272 to 458 s each on 32 vCPUs (AMD EPYC, Intel Xeon)."]}